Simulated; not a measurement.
{"formula": "Ba2InSnTe5", "space_group": "Cmc2_1", "property": "Mössbauer parameters", "of": {"nucleus": "119Sn"}, "method": {"name": "r²SCAN+rVV10", "program": "dft", "known_error": "In our tests its isomer shifts missed 27 measured ones by 0.12 mm/s on average, and its splittings were typically a quarter off, and too large for tin(II)."}, "notes": ["The parameters are for atoms at rest. Velocities are for the γ ray of 23.87 keV. The splitting has the sign of eQVzz, for the excited level's tabulated quadrupole moment Q of −132 mb (Stone, IAEA, INDC(NDS)-0833, 2021).", "The isomer shift is against CaSnO₃ or SnO₂, from the density at the nucleus by a straight line that is fitted to the measured shifts of 27 sites. How well it ranks similar crystals hasn't been tested.", "Spin–orbit coupling is left out, which can move the gradients at and beside In, Sn and Te. In our tests it moved some heavy elements' by next to nothing, and Bi's in Bi₂Se₃ by over half."], "structure": {"cell": {"a": 4.611, "b": 20.685, "c": 13.63}, "sites": [["Ba", "4a", 0, 0.1121, 0], ["Ba", "4a", 0, 0.1247, 0.3783], ["In", "4a", 0, 0.432, 0.238], ["Sn", "4a", 0, 0.2229, 0.6624], ["Te", "4a", 0, 0.0488, 0.6234], ["Te", "4a", 0, 0.2804, 0.0161], ["Te", "4a", 0, 0.303, 0.3173], ["Te", "4a", 0, 0.36, 0.6865], ["Te", "4a", 0, 0.5002, 0.412]], "relaxed_in": "r²SCAN+rVV10", "starting_structure": "a calculated one from the Alexandria database"}, "values": {"sites": {"Sn": {"isomer_shift_mm_per_s": 2.86, "quadrupole_splitting_mm_per_s": 0.53, "Vzz_1e21_V_per_m2": -6.33, "asymmetry": 0.15, "Vzz_axis": "towards a neighbouring Te"}}}, "ground_state": {"method": "r²SCAN+rVV10", "program": "dft", "energy_above_hull_meV_per_atom": 20, "magnetic_order": "none"}, "notes_on_the_results": {"notes": ["By Löwdin's projections, Sn's valence shell holds 1.68 s and 2.03 p electrons, of which the p orbital along the axis of Vzz holds 0.70 electrons, and the two across it 0.67 each on average. These counts move charge from anions to cations, so they compare only between sites with like neighbours, and to about 0.03 electron. In our tests an imbalance of under 0.2 electron followed the gradient poorly. In a few test crystals an s electron was worth about +3.6 mm/s of shift, and a p electron −0.4."]}, "run_times": {"this_property": ["r²SCAN+rVV10 single point with electric field gradients, 2 runs (18 atoms): 77 s (144 k-points) and 1.7 min (375 k-points) on 16 vCPUs (Intel Xeon).", "r²SCAN+rVV10 single point (18 atoms, 144 k-points): 92 s on 16 vCPUs (Intel Xeon).", "Together these used 73 vCPU-minutes."]}}